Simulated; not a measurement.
{"formula": "Al2O3", "space_group": "R-3c", "property": "point defect", "of": {"defect": "interstitial Zn"}, "method": {"name": "HSE06 supercell at one k-point, with the atoms relaxed from where r²SCAN left them after a search in PBEsol, and corrected for its size, with r²SCAN's changes of energy in a larger supercell of 190 atoms", "program": "VASP 6.6.1, with our DFT code for the band gap and the permittivities, and pydefect 0.10.1 for the correction", "known_error": "This sort of defect wasn't checked systematically, but donors' levels deeper than 0.1 eV were 0.3 eV from measured ones on average, and anion vacancies' 0.5 eV; those tests had no larger supercell and no relaxation in the hybrid. This method failed a later check on impurities of many sorts, though it would have passed without the cases in Ge. It missed 11 of 52 measured levels, and we allowed at most a fifth. With each missed one put at a band edge, it was off by 17% of the gap on average, and a guess of mid-gap by 24%. That leaves out 54 more, which it hadn't settled or hadn't been run for. Of the 33 in hosts other than Ge it missed 2, and was off by 9%, against that guess's 24%."}, "notes": ["Charges from +2 to −4 were calculated, in a supercell of 80 atoms whose images lie 9.5 Å apart. There, at one mean-value k-point, away from Γ, VASP relaxed 15 defect structures with PBEsol, and then, with r²SCAN, the best at each charge that the defect held. A relaxation stops, often at its first step in the second functional, once it is predicted to gain under 4 meV more in the first or 8 meV in the second, and that gain is counted. One that runs out of steps may have up to 50 meV left. The size correction (after Kumagai and Oba) uses a static permittivity of 9.3 to 11.3 by axis.", "Each charge's spin was chosen at a k-point that splits degenerate levels, and in PBEsol unless another came close there, so a higher one may be the true one. Only its likeliest places were calculated, so a lower one may have been missed. Only the nearest neighbours are listed, so longer bonds may be left out.", "The remaining notes are on the crystal's structure and ground state.", "The gap in r²SCAN is typically 20 to 30% too narrow, by our tests."], "caution": "Some of these results are doubtful; see the notes after them.", "values": {"host_band_gap_eV": 8.09, "stable_charges": [2, 0, -2], "transition_levels": [{"charges": "+2/0", "above_valence_band_eV": 6.58, "below_conduction_band_eV": 1.51}, {"charges": "0/-2", "above_valence_band_eV": 7.55, "below_conduction_band_eV": 0.54}]}, "structure": {"cell": {"a": 4.759, "c": 12.995}, "sites": [["Al", "12c", 0, 0, 0.1481], ["O", "18e", 0.3064, 0, 0.25]], "relaxed_in": "r²SCAN", "starting_structure": "a measured one from the Crystallography Open Database"}, "ground_state": {"method": "r²SCAN", "program": "our DFT code", "energy_above_hull_meV_per_atom": 0, "magnetic_order": "none"}, "notes_on_the_results": {"notes": ["VASP then relaxed the perfect cell and seven of the defect's structures in HSE06, on the same lattice. The perfect cell's atoms hardly moved. The valence-band top is the perfect cell's highest level, moved by r²SCAN's step from its k-point to the true top, and the gap of 8.1 eV is HSE06's by our DFT code.", "With r²SCAN, VASP also relaxed the states that are stable or nearly so in a larger supercell, of 190 atoms whose images lie 12.7 Å apart, and corrected them likewise. That changed their energies by −0.01 eV at +2, −0.13 eV at +1, −0.33 eV at 0, −0.17 eV at −1 and −0.31 eV at −2. HSE06 wasn't run in that cell, and its energies at those charges are given the same changes. A still larger cell might move a level by up to as much again, either way.", "As the Fermi level rises through the gap, the defect's charge goes from +2 to 0, then −2. (+2/0) lies 6.58 eV above the valence-band top and 1.51 eV below the conduction-band bottom. It takes more than one electron at once (negative U), and there the charge +1 lies 0.16 eV higher. (0/−2) lies 7.55 eV above the valence-band top and 0.54 eV below the conduction-band bottom. It takes more than one electron at once (negative U), and there the charge −1 lies 0.19 eV higher.", "Counting from the valence-band top, the study from r²SCAN's energies, in the same gap, has (+2/0) at 6.68 eV; (0/−2) at 7.68 eV.", "At a charge of +2, it has 6 O at 1.99 Å and 2 Al at 2.27 Å. At a charge of 0, it has 6 O at 2.00 to 2.41 Å and 2 Al at 2.10 to 2.37 Å. At a charge of −2, it has 2 O at 1.99 to 2.17 Å and 3 Al at 2.13 to 2.34 Å, and one O atom has moved 1.3 Å away from it.", "At a charge of −4 it can rearrange, but the best such structure that was found misses being stable by 0.48 eV where it comes nearest: it has 1 O at 2.03 Å and 4 Al at 2.17 to 2.44 Å, and one O atom has moved 1.5 Å away from it.", "The defect's own relaxation in HSE06 gained 0.00 eV at +2, 0.03 eV at +1, 0.04 eV at 0, 0.02 eV at −1, 0.03 eV at −2, 0.05 eV at −3 and 0.12 eV at −4.", "The following capture's numbers are only for information, and aren't settled, since one of its two states isn't counted as stable. At a charge of 0 the defect can capture a hole from the valence-band top, which frees 6.42 eV. The atoms then move, by 2.7 amu^½ Å in mass-weighted distance, and give 1.66 eV to phonons, so the emission peaks at 4.77 eV. Of that relaxation, 0.49 eV is the correction for the cell's size, mostly for the ions' polarisation beyond it. The motion and its forces are only those within the cell. By the forces that set off that motion, the phonons' mean energy is 76 meV, and so the Huang–Rhys factor is 22. That makes the band 0.84 eV wide at half its height in the cold, and 0.88 eV at 300 K. The two states' parabolas cross 3.4 eV up, which is the classical barrier to capture without light. Any error in HSE06's gap passes into these energies. This capture is at the level (+1/0), 6.42 eV above the valence-band top and 1.67 eV below the conduction-band bottom. That isn't among the levels above, since the state at a charge of +1 misses being stable by 0.16 eV where it comes nearest. In that state, with one unpaired electron and 92% of the atoms' spin on one Zn, one Al and three O, it has 6 O at 2.04 to 2.14 Å and 2 Al at 2.17 to 2.34 Å.", "HSE06 often makes so wide a gap too narrow, by a few tenths of an eV or, in the widest, by over 2 eV, so levels may lie further from one edge or both than is given, and one just inside the true gap may be missed.", "The functionals r²SCAN and HSE06 agree that this defect can turn positive (a donor level) or negative (an acceptor level), and that it is stable at a charge of +2, 0 and −2. A level counts here however deep it is, and needn't dope the crystal. Further charges may be stable in r²SCAN. Of the levels that can be compared, (+2/0) differs most: r²SCAN and HSE06 put it 83% and 81% of the way up their gaps, and differ by 2% of the gap. These results aren't independent: the hybrid starts from r²SCAN's structures and spins and tries no other charge, and r²SCAN takes HSE06's band edges. The defect wasn't calculated in DD-RSH-CAM.", "Across a series of dopants between the atoms in this crystal, r²SCAN, HSE06 and DD-RSH-CAM agree on the trend of the levels that all three give as values. Among 8 dopants, 30 pairs of those levels have the same charges and lie at least 5% of the gap apart in some functional, and all three put 30 of these pairs in the same order. That leaves out any level that one of them doesn't settle, on which they may agree less. On whether a dopant can turn positive, negative, both or neither anywhere in the gap, they agree for 8 of the 8 whose stable charges all three give."]}, "run_times": {"this_property": ["Our DFT code, r²SCAN single point (10 atoms, 100 k-points): 6 s on 4 vCPUs (Intel Xeon).", "Our DFT code, HSE06 single point with band energies (10 atoms, 4×4×4 k-mesh, bands at 1 k-point): 9 s on 16 vCPUs (AMD EPYC).", "Our DFT code, r²SCAN single point with band energies (10 atoms, 6×6×6 k-mesh, bands at 4 k-points): 5 s on 4 vCPUs (Intel Xeon).", "Our DFT code, r²SCAN DFPT Γ-point phonons, permittivity and Born charges with their ground state (10 atoms, 100 k-points, further k-points of its own for the field's response): 9 s on 16 vCPUs (AMD EPYC).", "pydefect, finite-size charge corrections, 31 runs: 1 to 3 s each on 4 vCPUs (AMD EPYC), summing to 70 s.", "Its runs, timed or not, include those on the perfect crystal, and the semilocal search for the defect's structures."]}}